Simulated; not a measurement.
{"formula": "C7H2BrF4NO", "space_group": "P-1", "property": "Bader charges", "method": {"name": "r²SCAN+rVV10, with Bader's analysis of the density", "program": "our DFT code", "known_error": "In our tests on over 100 crystals, our DFT code's and VASP's mean charges of an element differed by 0.01 e in the median, and by about 0.3 e at most, in perchlorates, where our DFT code's match a calculation with all the electrons."}, "notes": ["Sites are numbered by element in the order of the structure's list, and are given only where an element's atoms differ by 0.05 e or more.", "A Bader charge is not an oxidation state: in a salt it's usually smaller, and in an alloy it also counts how the atoms share the space.", "Our own script averages the atoms' charges, and gives any maximum of the density on a bond between two like atoms of a non-metal or metalloid to those atoms.", "The remaining notes are on the crystal's structure and ground state.", "In a crystal of molecules, the gap in r²SCAN+rVV10 was typically 35 to 45% narrower than by G₀W₀ in our tests."], "values": {"mean_charges_e": {"C": 0.47, "H": 0.38, "O": -0.75, "N": -0.64, "Br": 0.06, "F": -0.67}, "charges_of_unlike_sites_e": {"C1": 0.08, "C2": 0.64, "C3": 0.69, "C4": 0.61, "C5": 0.0, "C6": 0.61, "C7": 0.64, "H1": 0.13, "H2": 0.63}, "mean_basin_volumes_Å3": {"C": 8.4, "H": 3.9, "O": 16.3, "N": 12.3, "Br": 32.3, "F": 14.3}}, "structure": {"cell": {"a": 4.198, "b": 5.9, "c": 15.21, "alpha": 81.23, "beta": 83.19, "gamma": 86.78}, "sites": [["C", "2i", 0.0266, 0.4114, 0.319], ["C", "2i", 0.0289, 0.7289, 0.1962], ["C", "2i", 0.1123, 0.2956, 0.4045], ["C", "2i", 0.1165, 0.6315, 0.2789], ["C", "2i", 0.1525, 0.3895, 0.8512], ["C", "2i", 0.1614, 0.7021, 0.7293], ["C", "2i", 0.248, 0.6071, 0.8124], ["H", "2i", 0.0148, 0.1276, 0.4292], ["H", "2i", 0.4895, 0.3458, 0.5542], ["O", "2i", 0.3502, 0.2495, 0.5285], ["N", "2i", 0.2978, 0.3858, 0.4495], ["Br", "2i", 0.2696, 0.2579, 0.9626], ["F", "2i", 0.1225, 0.9394, 0.1626], ["F", "2i", 0.2643, 0.9102, 0.6947], ["F", "2i", 0.2946, 0.7559, 0.3192], ["F", "2i", 0.4282, 0.7264, 0.8537]], "relaxed_in": "r²SCAN+rVV10", "starting_structure": "a measured one from the Crystallography Open Database"}, "ground_state": {"method": "r²SCAN+rVV10", "program": "our DFT code", "energy_above_hull_meV_per_atom": 397, "magnetic_order": "none"}, "run_times": {"this_property": ["Our DFT code, r²SCAN+rVV10 single point with Bader charges (32 atoms, 120 k-points): 28 s on 16 vCPUs (AMD EPYC)."]}}